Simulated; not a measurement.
{"formula": "K3FeO2", "space_group": "P4_12_12", "property": "Bader charges", "method": {"name": "r²SCAN, with Bader's analysis of the density", "program": "our DFT code", "known_error": "In our tests on over 100 crystals, our DFT code's and VASP's mean charges of an element differed by 0.01 e in the median, and by about 0.3 e at most, in perchlorates, where our DFT code's match a calculation with all the electrons."}, "notes": ["A Bader charge is not an oxidation state: in a salt it's usually smaller, and in an alloy it also counts how the atoms share the space.", "Our own script averages the atoms' charges, and gives any maximum of the density on a bond between two like atoms of a non-metal or metalloid to those atoms.", "The remaining notes are on the crystal's structure and ground state.", "A real form can lie above another if it is made at high pressure or temperature. DFT can also misrank two forms, as r²SCAN puts rutile above anatase, and hcp Co above bcc.", "r²SCAN can choose the wrong magnetic order, or give one to a crystal that really has none.", "r²SCAN puts the magnetic metals Cr, Fe and Co too low in energy beside many of their compounds, so this crystal's energy above the hull may be too high."], "caution": "The crystal's structure or ground state is in some doubt; see the notes after the results.", "values": {"mean_charges_e": {"K": 0.78, "Fe": 0.39, "O": -1.37}, "mean_basin_volumes_Å3": {"K": 21.6, "Fe": 29.6, "O": 19.2}}, "structure": {"cell": {"a": 6.087, "c": 14.367}, "sites": [["K", "4a", 0.0112, 0.0112, 0], ["K", "8b", 0.0041, 0.4962, 0.625], ["Fe", "4a", 0.5002, 0.5002, 0], ["O", "8b", 0.2053, 0.2064, 0.2477]], "relaxed_in": "r²SCAN", "starting_structure": "a measured one from the Crystallography Open Database"}, "ground_state": {"method": "r²SCAN", "program": "our DFT code", "energy_above_hull_meV_per_atom": 36, "magnetic_order": "antiferromagnetic"}, "notes_on_the_results": {"notes": ["The remaining notes are on the crystal's structure and ground state.", "Another structure of this formula, one built by analogy with a form of K₃CoO₂, in space group Pnma, lies 11 meV per atom below the crystal.", "Without a U, the gap in r²SCAN of a compound with moments on an open d shell can be several times too narrow."]}, "run_times": {"this_property": ["Our DFT code, r²SCAN single point with Bader charges (24 atoms, 72 k-points, spin-polarised): 60 s on 16 vCPUs (AMD EPYC)."]}}